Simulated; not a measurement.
{"formula": "CoNi2Ir", "space_group": "P2/m", "property": "electric field gradients and quadrupole couplings", "method": {"name": "r²SCAN", "program": "our DFT code", "known_error": "These runs use our DFT code's usual PAW data, as the ground state did."}, "notes": ["The gradients are for atoms at rest. Vzz is the tensor's principal value of largest size. A coupling is the size of eQVzz/h, for the isotope's tabulated quadrupole moment Q (Stone, IAEA, INDC(NDS)-0833, 2021). A site's number counts its element's sites in the structure's order.", "Spin–orbit coupling is left out, which can move the gradients at and beside Ir. In our tests it moved some heavy elements' by next to nothing, and Bi's in Bi₂Se₃ by over half.", "The gradients are those of the magnetic state, whose order, uneven filling of the orbitals or slight distortion can give a site a gradient or an asymmetry that the structure's symmetry forbids. Where it makes a site's atoms differ, the largest is given. An NQR line leaves out the hyperfine field of that order, which would split it.", "The remaining notes are on the crystal's structure and ground state.", "r²SCAN puts the magnetic metals Cr, Fe and Co too low in energy beside many of their compounds, so one that has been made can seem unstable, most of all where that element is among its competing phases.", "r²SCAN can give a metal moments that are too large, or that the real one lacks, and can choose the wrong order."], "caution": "Some of these results are doubtful; see the notes after them.", "structure": {"cell": {"a": 4.371, "b": 2.581, "c": 4.383, "beta": 108.24}, "sites": [["Co", "1a", 0, 0, 0], ["Ni", "1f", 0, 0.5, 0.5], ["Ni", "1g", 0.5, 0, 0.5], ["Ir", "1e", 0.5, 0.5, 0]], "relaxed_in": "r²SCAN", "starting_structure": "a calculated one from the Alexandria database"}, "values": {"sites": {"Co": {"Vzz_1e21_V_per_m2": 4.22, "asymmetry": 0.3, "isotope": "59Co", "quadrupole_coupling_size_MHz": 42.9, "highest_NQR_line_MHz": 9.1}, "Ni1": {"Vzz_1e21_V_per_m2": -1.39, "asymmetry": 0.31, "isotope": "61Ni", "quadrupole_coupling_size_MHz": 5.46, "highest_NQR_line_MHz": 2.78}, "Ni2": {"Vzz_1e21_V_per_m2": 0.68, "asymmetry": 0.63, "isotope": "61Ni", "quadrupole_coupling_size_MHz": 2.65, "highest_NQR_line_MHz": 1.41}, "Ir": {"Vzz_1e21_V_per_m2": 5.31, "asymmetry": 0.43, "Vzz_axis": "at 70° to its shortest bond (to Co)", "isotope": "191Ir", "quadrupole_coupling_size_MHz": 105, "highest_NQR_line_MHz": 54.0}}}, "ground_state": {"method": "r²SCAN", "program": "our DFT code", "energy_above_hull_meV_per_atom": 43, "magnetic_order": "ferromagnetic"}, "notes_on_the_results": {"notes": ["At Ir, a coarser mesh of k-points changes the gradient by 9%.", "By Löwdin's projections in our DFT code, Ir's d orbitals hold 8.05 electrons, and dxy + dx²−y² − (dxz + dyz)/2 − dz² is −0.05, with z along the axis of Vzz. These counts move charge from anions to cations, so they compare only between sites with like neighbours, and to about 0.03 electron. A positive imbalance makes Vzz more positive, but uneven p orbitals, which aren't counted, often outweigh it.", "The gradient at Ir is less sure than the known error says.", "The gradient at Ni1 and Ni2 is less sure than the known error says. In our repeats of gradients over 0.3 × 10²¹ V/m² that passed our other checks, our DFT code's and VASP's sizes differed by over a quarter at 17 of 48 sites of Ni, against 4% of the sites of most other elements.", "At Co, Ni1 and Ni2, a coarser mesh of k-points may change the gradient by up to a quarter, or by 0.04 × 10²¹ V/m² where it is small."]}, "run_times": {"this_property": ["Our DFT code, r²SCAN single point with electric field gradients (4 atoms, 21,296 k-points, spin-polarised): 3.8 min on 16 vCPUs (Intel Xeon).", "Our DFT code, r²SCAN single point with electric field gradients on a coarser k-mesh as a check (4 atoms, 8,192 k-points, spin-polarised): 2.5 min on 16 vCPUs (Intel Xeon).", "Our DFT code, r²SCAN single point (4 atoms, 4,290 k-points, spin-polarised): 61 s on 16 vCPUs (AMD EPYC).", "Together these used 2.0 vCPU-hours."]}}